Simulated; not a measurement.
{"material": "amorphous Ti₀.₆Zr₀.₄O₂ on GaN", "family": "amorphous insulators on GaN and silicon carbide", "design": {"channel": "GaN", "host": "Ti", "guest": "Zr", "share": 0.4, "nitrogen": 0}, "what": "one periodic stack of amorphous Ti₀.₆Zr₀.₄O₂ and GaN(0001), with two interfaces", "formula": "Ga120Ti21Zr14H18N120O79", "method": "Quenched from the melt with the learned potential PET-MAD, and partly relaxed in r²SCAN with the channel's inner planes held. The barriers use this stack's line-up, HSE06 edges for the channel, and dielectric-dependent PBE0 edges for the vibrating glass. The channel is two mirrored halves, whose backs are capped with hydrogen and face each other across a gap.", "check_against_measurements": {"summary": "Barriers for holes were compared with 18 photoemission values from three groups, mostly of simple oxides on GaN. A change of insulator within one group's values was 0.63 eV off, against 1.03 eV for predicting no change, but among the metal oxides alone it was hardly better than predicting no change. Barriers for electrons failed the same check (1.6 eV off, no better than no change), and oxynitrides, the interface's own dipole and the other properties are unchecked.", "properties": {"barrier for holes": {"bar": "missed, with an error in a change of 0.63 eV, where 0.5 was allowed and predicting no change gives 1.03", "least_change_taken_as_resolved": "0.65 eV"}}, "failed": {"barrier for electrons": "an error in a change of 1.63 eV, against a bar of 0.50 and 1.60 for predicting no change"}}, "known_limit": "Against 12 measured cases on GaN and SiC, ten of this method's conduction edges were within about 0.8 eV, as often high as low. MgO's was about 3 eV too low, and that of an oxide of Al and Ti 1.5 eV too high. So a change in the barrier for electrons between insulators was no better than predicting none.", "caveats": ["By our own rule, a cell is partly crystallised if its cations' strongest Bragg peak is over half a perfect crystal's. Glassy ones have 0.15 to 0.4 of it, and some lie between.", "The hybrid's gaps of these glasses can miss those of real films by about 2 eV either way. Silica's is 9.9 eV against a measured 8.9 (Afanas'ev and Stesmans, 2000), and MgO's barriers on GaN are 2.3 eV for holes and 0.1 for electrons, against a measured 1.2 and 2.8 (Supardan and colleagues, 2019)."], "against_photoemission": "This very pair wasn't compared. In the check's TiO₂ on GaN, the insulator's conduction edge over the channel's valence edge is 0.53 eV above one group's measured value, and the barrier for holes is 0.34 eV above one group's measured value. This design may miss by another amount.", "quench_ps": 13.8, "partly_crystallised": false, "strongest_bragg_peak_of_the_cations": 0.452, "barriers_ev": {"electrons": 0.605, "holes": 1.209}, "r2scan_gap_at_one_k_point_ev": 2.296, "largest_force_left_ev_angstrom": 0.429, "structure_from_learned_potential": {"lattice_angstrom": [[9.567, 5.524, 0.0], [-9.567, 5.524, 0.0], [0.0, 0.0, 44.009]], "sites_fractional": [["Ga", 1.0, 0.5024, 0.638], ["Ga", 0.1651, 0.8347, 0.6359], ["Ga", 0.0006, 0.9999, 0.6372], ["Ga", 0.1687, 0.3388, 0.6386], ["Ga", 0.3288, 0.6667, 0.6354], ["Ga", 0.3361, 0.1638, 0.6388], ["Ga", 0.4989, 0.5033, 0.6373], ["Ga", 0.6698, 0.8364, 0.6374], ["Ga", 0.5035, 0.9983, 0.6395], ["Ga", 0.6694, 0.332, 0.6377], ["Ga", 0.8345, 0.6684, 0.6387], ["Ga", 0.8385, 0.1694, 0.6372], ["N", 0.1628, 0.6675, 0.6216], ["N", 0.337, 0.9985, 0.6232], ["N", 0.17, 0.1697, 0.6251], ["N", 0.3323, 0.501, 0.6219], ["N", 0.5007, 0.8323, 0.6235], ["N", 0.5012, 0.3343, 0.6247], ["N", 0.6683, 0.6687, 0.6237], ["N", 0.8363, 0.0024, 0.6222], ["N", 0.6683, 0.1648, 0.6235], ["N", 0.8328, 0.5012, 0.6233], ["N", 0.9985, 0.834, 0.6223], ["N", 0.0025, 0.3374, 0.623], ["Ga", 0.1656, 0.6664, 0.578], ["Ga", 0.3343, 0.9997, 0.5788], ["Ga", 0.1673, 0.1674, 0.5794], ["Ga", 0.3328, 0.4998, 0.5782], ["Ga", 0.5004, 0.8337, 0.5788], ["Ga", 0.5003, 0.3334, 0.5793], ["Ga", 0.6673, 0.6671, 0.579], ["Ga", 0.8338, 0.0004, 0.5783], ["Ga", 0.6668, 0.166, 0.579], ["Ga", 0.8336, 0.5005, 0.5789], ["Ga", 0.9994, 0.833, 0.5783], ["Ga", 0.0006, 0.3342, 0.5788], ["N", 0.0, 0.5, 0.564], ["N", 0.1667, 0.8333, 0.564], ["N", 0.0, 0.0, 0.564], ["N", 0.1667, 0.3333, 0.564], ["N", 0.3333, 0.6667, 0.564], ["N", 0.3333, 0.1667, 0.564], ["N", 0.5, 0.5, 0.564], ["N", 0.6667, 0.8333, 0.564], ["N", 0.5, 0.0, 0.564], ["N", 0.6667, 0.3333, 0.564], ["N", 0.8333, 0.6667, 0.564], ["N", 0.8333, 0.1667, 0.564], ["Ga", 0.0, 0.5, 0.5195], ["Ga", 0.1667, 0.8333, 0.5195], ["Ga", 0.0, 0.0, 0.5195], ["Ga", 0.1667, 0.3333, 0.5195], ["Ga", 0.3333, 0.6667, 0.5195], ["Ga", 0.3333, 0.1667, 0.5195], ["Ga", 0.5, 0.5, 0.5195], ["Ga", 0.6667, 0.8333, 0.5195], ["Ga", 0.5, 0.0, 0.5195], ["Ga", 0.6667, 0.3333, 0.5195], ["Ga", 0.8333, 0.6667, 0.5195], ["Ga", 0.8333, 0.1667, 0.5195], ["N", 0.1667, 0.6667, 0.505], ["N", 0.3333, 1.0, 0.505], ["N", 0.1667, 0.1667, 0.505], ["N", 0.3333, 0.5, 0.505], ["N", 0.5, 0.8333, 0.505], ["N", 0.5, 0.3333, 0.505], ["N", 0.6667, 0.6667, 0.505], ["N", 0.8333, 1.0, 0.505], ["N", 0.6667, 0.1667, 0.505], ["N", 0.8333, 0.5, 0.505], ["N", 0.0, 0.8333, 0.505], ["N", 1.0, 0.3333, 0.505], ["Ga", 0.1667, 0.6667, 0.4605], ["Ga", 0.3333, 1.0, 0.4605], ["Ga", 0.1667, 0.1667, 0.4605], ["Ga", 0.3333, 0.5, 0.4605], ["Ga", 0.5, 0.8333, 0.4605], ["Ga", 0.5, 0.3333, 0.4605], ["Ga", 0.6667, 0.6667, 0.4605], ["Ga", 0.8333, 1.0, 0.4605], ["Ga", 0.6667, 0.1667, 0.4605], ["Ga", 0.8333, 0.5, 0.4605], ["Ga", 0.0, 0.8333, 0.4605], ["Ga", 1.0, 0.3333, 0.4605], ["N", 0.0, 0.5, 0.446], ["N", 0.1667, 0.8333, 0.446], ["N", 0.0, 0.0, 0.446], ["N", 0.1667, 0.3333, 0.446], ["N", 0.3333, 0.6667, 0.446], ["N", 0.3333, 0.1667, 0.446], ["N", 0.5, 0.5, 0.446], ["N", 0.6667, 0.8333, 0.446], ["N", 0.5, 0.0, 0.446], ["N", 0.6667, 0.3333, 0.446], ["N", 0.8333, 0.6667, 0.446], ["N", 0.8333, 0.1667, 0.446], ["Ga", 0.0, 0.5, 0.4015], ["Ga", 0.1667, 0.8333, 0.4015], ["Ga", 0.0, 0.0, 0.4015], ["Ga", 0.1667, 0.3333, 0.4015], ["Ga", 0.3333, 0.6667, 0.4015], ["Ga", 0.3333, 0.1667, 0.4015], ["Ga", 0.5, 0.5, 0.4015], ["Ga", 0.6667, 0.8333, 0.4015], ["Ga", 0.5, 0.0, 0.4015], ["Ga", 0.6667, 0.3333, 0.4015], ["Ga", 0.8333, 0.6667, 0.4015], ["Ga", 0.8333, 0.1667, 0.4015], ["N", 0.1667, 0.6667, 0.3869], ["N", 0.3333, 1.0, 0.3869], ["N", 0.1667, 0.1667, 0.3869], ["N", 0.3333, 0.5, 0.3869], ["N", 0.5, 0.8333, 0.3869], ["N", 0.5, 0.3333, 0.3869], ["N", 0.6667, 0.6667, 0.3869], ["N", 0.8333, 1.0, 0.3869], ["N", 0.6667, 0.1667, 0.3869], ["N", 0.8333, 0.5, 0.3869], ["N", 0.0, 0.8333, 0.3869], ["N", 1.0, 0.3333, 0.3869], ["H", 0.3333, 1.0, 0.3638], ["H", 0.1667, 0.1667, 0.3638], ["H", 0.3333, 0.5, 0.3638], ["H", 0.5, 0.8333, 0.3638], ["H", 0.6667, 0.6667, 0.3638], ["H", 0.6667, 0.1667, 0.3638], ["H", 0.8333, 0.5, 0.3638], ["H", 0.0, 0.8333, 0.3638], ["H", 1.0, 0.3333, 0.3638], ["Ga", 0.9981, 0.4975, 0.9996], ["Ga", 0.165, 0.8295, 0.0007], ["Ga", 0.9994, 0.997, 0.9994], ["Ga", 0.1616, 0.3292, 0.0009], ["Ga", 0.3327, 0.6654, 0.9971], ["Ga", 0.3323, 0.1643, 0.0019], ["Ga", 0.493, 0.4964, 0.9983], ["Ga", 0.6686, 0.8342, 0.9981], ["Ga", 0.4997, 0.9979, 0.9982], ["Ga", 0.6626, 0.3295, 0.9994], ["Ga", 0.8308, 0.6641, 0.0004], ["Ga", 0.8294, 0.1646, 0.0009], ["N", 0.1667, 0.6626, 0.0139], ["N", 0.3335, 0.9972, 0.0143], ["N", 0.1642, 0.1625, 0.0149], ["N", 0.3285, 0.4995, 0.0139], ["N", 0.4997, 0.8315, 0.0126], ["N", 0.4991, 0.3343, 0.0144], ["N", 0.6606, 0.6637, 0.0134], ["N", 0.8333, 0.9988, 0.0143], ["N", 0.6614, 0.1629, 0.0149], ["N", 0.8298, 0.4969, 0.0141], ["N", 0.9998, 0.8306, 0.0147], ["N", 0.9966, 0.3303, 0.0148], ["Ga", 0.1672, 0.6657, 0.0585], ["Ga", 0.334, 0.9995, 0.0589], ["Ga", 0.1659, 0.1657, 0.0591], ["Ga", 0.3332, 0.5007, 0.0584], ["Ga", 0.5, 0.8331, 0.0579], ["Ga", 0.5007, 0.3344, 0.0588], ["Ga", 0.6654, 0.6663, 0.0582], ["Ga", 0.8332, 0.9996, 0.0587], ["Ga", 0.6656, 0.166, 0.0589], ["Ga", 0.8328, 0.4995, 0.0586], ["Ga", 0.0002, 0.8332, 0.0589], ["Ga", 0.9996, 0.333, 0.059], ["N", 0.0, 0.5, 0.0736], ["N", 0.1667, 0.8333, 0.0736], ["N", 0.0, 0.0, 0.0736], ["N", 0.1667, 0.3333, 0.0736], ["N", 0.3333, 0.6667, 0.0736], ["N", 0.3333, 0.1667, 0.0736], ["N", 0.5, 0.5, 0.0736], ["N", 0.6667, 0.8333, 0.0736], ["N", 0.5, 0.0, 0.0736], ["N", 0.6667, 0.3333, 0.0736], ["N", 0.8333, 0.6667, 0.0736], ["N", 0.8333, 0.1667, 0.0736], ["Ga", 0.0, 0.5, 0.118], ["Ga", 0.1667, 0.8333, 0.118], ["Ga", 0.0, 0.0, 0.118], ["Ga", 0.1667, 0.3333, 0.118], ["Ga", 0.3333, 0.6667, 0.118], ["Ga", 0.3333, 0.1667, 0.118], ["Ga", 0.5, 0.5, 0.118], ["Ga", 0.6667, 0.8333, 0.118], ["Ga", 0.5, 0.0, 0.118], ["Ga", 0.6667, 0.3333, 0.118], ["Ga", 0.8333, 0.6667, 0.118], ["Ga", 0.8333, 0.1667, 0.118], ["N", 0.1667, 0.6667, 0.1326], ["N", 0.3333, 1.0, 0.1326], ["N", 0.1667, 0.1667, 0.1326], ["N", 0.3333, 0.5, 0.1326], ["N", 0.5, 0.8333, 0.1326], ["N", 0.5, 0.3333, 0.1326], ["N", 0.6667, 0.6667, 0.1326], ["N", 0.8333, 1.0, 0.1326], ["N", 0.6667, 0.1667, 0.1326], ["N", 0.8333, 0.5, 0.1326], ["N", 0.0, 0.8333, 0.1326], ["N", 1.0, 0.3333, 0.1326], ["Ga", 0.1667, 0.6667, 0.177], ["Ga", 0.3333, 1.0, 0.177], ["Ga", 0.1667, 0.1667, 0.177], ["Ga", 0.3333, 0.5, 0.177], ["Ga", 0.5, 0.8333, 0.177], ["Ga", 0.5, 0.3333, 0.177], ["Ga", 0.6667, 0.6667, 0.177], ["Ga", 0.8333, 1.0, 0.177], ["Ga", 0.6667, 0.1667, 0.177], ["Ga", 0.8333, 0.5, 0.177], ["Ga", 0.0, 0.8333, 0.177], ["Ga", 1.0, 0.3333, 0.177], ["N", 0.0, 0.5, 0.1916], ["N", 0.1667, 0.8333, 0.1916], ["N", 0.0, 0.0, 0.1916], ["N", 0.1667, 0.3333, 0.1916], ["N", 0.3333, 0.6667, 0.1916], ["N", 0.3333, 0.1667, 0.1916], ["N", 0.5, 0.5, 0.1916], ["N", 0.6667, 0.8333, 0.1916], ["N", 0.5, 0.0, 0.1916], ["N", 0.6667, 0.3333, 0.1916], ["N", 0.8333, 0.6667, 0.1916], ["N", 0.8333, 0.1667, 0.1916], ["Ga", 0.0, 0.5, 0.2361], ["Ga", 0.1667, 0.8333, 0.2361], ["Ga", 0.0, 0.0, 0.2361], ["Ga", 0.1667, 0.3333, 0.2361], ["Ga", 0.3333, 0.6667, 0.2361], ["Ga", 0.3333, 0.1667, 0.2361], ["Ga", 0.5, 0.5, 0.2361], ["Ga", 0.6667, 0.8333, 0.2361], ["Ga", 0.5, 0.0, 0.2361], ["Ga", 0.6667, 0.3333, 0.2361], ["Ga", 0.8333, 0.6667, 0.2361], ["Ga", 0.8333, 0.1667, 0.2361], ["N", 0.1667, 0.6667, 0.2506], ["N", 0.3333, 1.0, 0.2506], ["N", 0.1667, 0.1667, 0.2506], ["N", 0.3333, 0.5, 0.2506], ["N", 0.5, 0.8333, 0.2506], ["N", 0.5, 0.3333, 0.2506], ["N", 0.6667, 0.6667, 0.2506], ["N", 0.8333, 1.0, 0.2506], ["N", 0.6667, 0.1667, 0.2506], ["N", 0.8333, 0.5, 0.2506], ["N", 0.0, 0.8333, 0.2506], ["N", 1.0, 0.3333, 0.2506], ["H", 0.3333, 1.0, 0.2738], ["H", 0.1667, 0.1667, 0.2738], ["H", 0.3333, 0.5, 0.2738], ["H", 0.5, 0.8333, 0.2738], ["H", 0.6667, 0.6667, 0.2738], ["H", 0.6667, 0.1667, 0.2738], ["H", 0.8333, 0.5, 0.2738], ["H", 0.0, 0.8333, 0.2738], ["H", 1.0, 0.3333, 0.2738], ["O", 0.3267, 0.9947, 0.9123], ["Zr", 0.2898, 0.6851, 0.8521], ["Ti", 0.1631, 0.6886, 0.7011], ["O", 0.7153, 0.5861, 0.7413], ["Zr", 0.9236, 0.1429, 0.7719], ["O", 0.2976, 0.5642, 0.8083], ["O", 0.3466, 0.1773, 0.9594], ["O", 0.3707, 0.205, 0.7393], ["O", 0.8675, 0.8733, 0.7298], ["O", 0.4597, 0.7222, 0.7218], ["O", 0.1556, 0.1599, 0.9035], ["O", 0.6556, 0.6552, 0.9124], ["O", 0.749, 0.3025, 0.8448], ["O", 0.4925, 0.9904, 0.9543], ["O", 0.6412, 0.3399, 0.733], ["O", 0.9825, 0.8157, 0.7872], ["Zr", 0.0016, 0.6394, 0.8069], ["O", 0.0015, 0.1961, 0.7292], ["Ti", 0.3132, 0.8301, 0.9337], ["O", 0.8667, 0.4438, 0.7903], ["Zr", 0.9867, 0.1345, 0.8798], ["O", 0.1692, 0.5297, 0.7266], ["O", 0.215, 0.0566, 0.8531], ["Zr", 0.7049, 0.0226, 0.9259], ["Ti", 0.8378, 0.007, 0.7011], ["O", 0.474, 0.5257, 0.6777], ["O", 0.5684, 0.5977, 0.7868], ["Ti", 0.2893, 0.2955, 0.9387], ["Ti", 0.0583, 0.9517, 0.8212], ["O", 0.1592, 0.3049, 0.9593], ["O", 0.6463, 0.4728, 0.8613], ["Ti", 0.7168, 0.2946, 0.8043], ["O", 0.8188, 0.9527, 0.9016], ["O", 0.8618, 0.3403, 0.7243], ["Zr", 0.7823, 0.7453, 0.7734], ["O", 0.7123, 0.0389, 0.7267], ["Ti", 0.2284, 0.3746, 0.8131], ["O", 0.9823, 0.972, 0.9576], ["Zr", 0.8357, 0.3468, 0.9323], ["O", 0.38, 0.4724, 0.7377], ["Ti", 0.5116, 0.9066, 0.719], ["O", 0.9388, 0.7843, 0.9006], ["O", 0.1887, 0.8181, 0.9593], ["O", 0.3544, 0.6887, 0.9531], ["Ti", 0.0276, 0.353, 0.7073], ["O", 0.8026, 0.1635, 0.9595], ["Zr", 0.6158, 0.9557, 0.8046], ["O", 0.0926, 0.5876, 0.8395], ["Ti", 0.7603, 0.635, 0.8848], ["O", 0.1761, 0.3765, 0.6806], ["O", 0.0029, 0.683, 0.7248], ["Zr", 0.3111, 0.6537, 0.7662], ["O", 0.308, 0.8433, 0.7217], ["O", 0.2567, 0.0244, 0.7972], ["O", 0.3454, 0.4142, 0.9053], ["O", 0.9577, 0.9969, 0.8441], ["Ti", 0.6466, 0.8495, 0.8664], ["O", 0.1663, 0.6897, 0.7793], ["O", 0.4706, 0.277, 0.9066], ["O", 0.7314, 0.0129, 0.848], ["Zr", 0.3304, 0.2755, 0.8707], ["Ti", 0.2237, 0.1195, 0.768], ["O", 0.8396, 0.6655, 0.6809], ["Ti", 0.3776, 0.0514, 0.8306], ["O", 0.5309, 0.0021, 0.6814], ["O", 0.2924, 0.664, 0.6765], ["O", 0.0528, 0.0708, 0.785], ["O", 0.5466, 0.8488, 0.9027], ["Ti", 0.9934, 0.8455, 0.7076], ["O", 0.4755, 0.8461, 0.7714], ["Zr", 0.5147, 0.4112, 0.7556], ["O", 0.1396, 0.8215, 0.6779], ["Ti", 0.6029, 0.5196, 0.8211], ["O", 0.039, 0.7947, 0.8426], ["O", 0.3542, 0.6128, 0.8839], ["O", 0.6498, 0.3, 0.9574], ["O", 0.7907, 0.4588, 0.9011], ["O", 0.9852, 0.9755, 0.6793], ["Ti", 0.4802, 0.1575, 0.9328], ["O", 0.7039, 0.7204, 0.8551], ["O", 0.306, 0.2995, 0.7847], ["O", 0.0014, 0.5091, 0.6808], ["Ti", 0.6742, 0.2077, 0.7127], ["O", 0.8241, 0.6855, 0.9594], ["Ti", 0.6502, 0.3116, 0.8766], ["O", 0.4735, 0.2109, 0.8536], ["O", 0.764, 0.1627, 0.7884], ["O", 0.5049, 0.7971, 0.8363], ["O", 0.0665, 0.3162, 0.7918], ["O", 0.3475, 0.1267, 0.6793], ["Zr", 0.4539, 0.62, 0.9222], ["O", 0.7669, 0.9218, 0.7843], ["O", 0.7022, 0.8813, 0.6785], ["O", 0.6973, 0.328, 0.6792], ["Zr", 0.8163, 0.5122, 0.7115], ["O", 0.5319, 0.0861, 0.8093], ["O", 0.8923, 0.2209, 0.9038], ["Zr", 0.1476, 0.874, 0.8833], ["O", 0.6906, 0.8554, 0.9553], ["O", 0.4436, 0.4758, 0.9571], ["Ti", 0.3339, 0.045, 0.7144], ["O", 0.9789, 0.4775, 0.9585], ["O", 0.1479, 0.2792, 0.8503], ["Ti", 0.3548, 0.5401, 0.7022], ["O", 0.7876, 0.6174, 0.8099], ["O", 0.1523, 0.9802, 0.7309], ["O", 0.6355, 0.169, 0.9071], ["O", 0.5833, 0.365, 0.7968], ["O", 0.3173, 0.8872, 0.85], ["O", 0.4072, 0.4197, 0.8371], ["Ti", 0.8489, 0.8294, 0.9373], ["O", 0.8816, 0.1778, 0.6786], ["O", 0.5071, 0.0782, 0.7327], ["O", 0.2033, 0.7372, 0.8984]]}, "structure_after_r2scan": {"lattice_angstrom": [[9.567, 5.524, 0.0], [-9.567, 5.524, 0.0], [0.0, 0.0, 44.009]], "sites_fractional": [["Ga", 0.0006, 0.5027, 0.638], ["Ga", 0.168, 0.8363, 0.6359], ["Ga", 0.0014, 0.0001, 0.6376], ["Ga", 0.1694, 0.3394, 0.6387], ["Ga", 0.3308, 0.6682, 0.6359], ["Ga", 0.3366, 0.1644, 0.6398], ["Ga", 0.5001, 0.505, 0.6367], ["Ga", 0.6692, 0.8362, 0.637], ["Ga", 0.5084, 0.0062, 0.6392], ["Ga", 0.6721, 0.3348, 0.6362], ["Ga", 0.8361, 0.6696, 0.6385], ["Ga", 0.8377, 0.1693, 0.6373], ["N", 0.1646, 0.6685, 0.6219], ["N", 0.3386, 0.0013, 0.6233], ["N", 0.1705, 0.1701, 0.6254], ["N", 0.3324, 0.502, 0.6219], ["N", 0.5014, 0.8358, 0.6238], ["N", 0.5013, 0.3349, 0.6247], ["N", 0.6703, 0.67, 0.6233], ["N", 0.8372, 0.0028, 0.6224], ["N", 0.6719, 0.1685, 0.6221], ["N", 0.8362, 0.5047, 0.6227], ["N", 0.001, 0.8354, 0.6226], ["N", 0.0029, 0.3373, 0.6233], ["Ga", 0.1658, 0.6665, 0.5782], ["Ga", 0.3346, 0.0003, 0.5789], ["Ga", 0.1674, 0.1674, 0.5797], ["Ga", 0.3326, 0.4999, 0.5782], ["Ga", 0.5003, 0.8342, 0.579], ["Ga", 0.4998, 0.3331, 0.5793], ["Ga", 0.6677, 0.6674, 0.5788], ["Ga", 0.8341, 0.0007, 0.5785], ["Ga", 0.6673, 0.1663, 0.5784], ["Ga", 0.8343, 0.5011, 0.5786], ["Ga", 0.9996, 0.8333, 0.5785], ["Ga", 0.0005, 0.3341, 0.5789], ["N", 0.0, 0.5, 0.564], ["N", 0.1667, 0.8333, 0.564], ["N", 0.0, 0.0, 0.564], ["N", 0.1667, 0.3333, 0.564], ["N", 0.3333, 0.6667, 0.564], ["N", 0.3333, 0.1667, 0.564], ["N", 0.5, 0.5, 0.564], ["N", 0.6667, 0.8333, 0.564], ["N", 0.5, 0.0, 0.564], ["N", 0.6667, 0.3333, 0.564], ["N", 0.8333, 0.6667, 0.564], ["N", 0.8333, 0.1667, 0.564], ["Ga", 0.0, 0.5, 0.5195], ["Ga", 0.1667, 0.8333, 0.5195], ["Ga", 0.0, 0.0, 0.5195], ["Ga", 0.1667, 0.3333, 0.5195], ["Ga", 0.3333, 0.6667, 0.5195], ["Ga", 0.3333, 0.1667, 0.5195], ["Ga", 0.5, 0.5, 0.5195], ["Ga", 0.6667, 0.8333, 0.5195], ["Ga", 0.5, 0.0, 0.5195], ["Ga", 0.6667, 0.3333, 0.5195], ["Ga", 0.8333, 0.6667, 0.5195], ["Ga", 0.8333, 0.1667, 0.5195], ["N", 0.1667, 0.6667, 0.505], ["N", 0.3333, 1.0, 0.505], ["N", 0.1667, 0.1667, 0.505], ["N", 0.3333, 0.5, 0.505], ["N", 0.5, 0.8333, 0.505], ["N", 0.5, 0.3333, 0.505], ["N", 0.6667, 0.6667, 0.505], ["N", 0.8333, 1.0, 0.505], ["N", 0.6667, 0.1667, 0.505], ["N", 0.8333, 0.5, 0.505], ["N", 0.0, 0.8333, 0.505], ["N", 1.0, 0.3333, 0.505], ["Ga", 0.1667, 0.6667, 0.4605], ["Ga", 0.3333, 1.0, 0.4605], ["Ga", 0.1667, 0.1667, 0.4605], ["Ga", 0.3333, 0.5, 0.4605], ["Ga", 0.5, 0.8333, 0.4605], ["Ga", 0.5, 0.3333, 0.4605], ["Ga", 0.6667, 0.6667, 0.4605], ["Ga", 0.8333, 1.0, 0.4605], ["Ga", 0.6667, 0.1667, 0.4605], ["Ga", 0.8333, 0.5, 0.4605], ["Ga", 0.0, 0.8333, 0.4605], ["Ga", 1.0, 0.3333, 0.4605], ["N", 0.0, 0.5, 0.446], ["N", 0.1667, 0.8333, 0.446], ["N", 0.0, 0.0, 0.446], ["N", 0.1667, 0.3333, 0.446], ["N", 0.3333, 0.6667, 0.446], ["N", 0.3333, 0.1667, 0.446], ["N", 0.5, 0.5, 0.446], ["N", 0.6667, 0.8333, 0.446], ["N", 0.5, 0.0, 0.446], ["N", 0.6667, 0.3333, 0.446], ["N", 0.8333, 0.6667, 0.446], ["N", 0.8333, 0.1667, 0.446], ["Ga", 0.0, 0.5, 0.4015], ["Ga", 0.1667, 0.8333, 0.4015], ["Ga", 0.0, 0.0, 0.4015], ["Ga", 0.1667, 0.3333, 0.4015], ["Ga", 0.3333, 0.6667, 0.4015], ["Ga", 0.3333, 0.1667, 0.4015], ["Ga", 0.5, 0.5, 0.4015], ["Ga", 0.6667, 0.8333, 0.4015], ["Ga", 0.5, 0.0, 0.4015], ["Ga", 0.6667, 0.3333, 0.4015], ["Ga", 0.8333, 0.6667, 0.4015], ["Ga", 0.8333, 0.1667, 0.4015], ["N", 0.1667, 0.6667, 0.3869], ["N", 0.3333, 1.0, 0.3869], ["N", 0.1667, 0.1667, 0.3869], ["N", 0.3333, 0.5, 0.3869], ["N", 0.5, 0.8333, 0.3869], ["N", 0.5, 0.3333, 0.3869], ["N", 0.6667, 0.6667, 0.3869], ["N", 0.8333, 1.0, 0.3869], ["N", 0.6667, 0.1667, 0.3869], ["N", 0.8333, 0.5, 0.3869], ["N", 0.0, 0.8333, 0.3869], ["N", 1.0, 0.3333, 0.3869], ["H", 0.3333, 1.0, 0.3638], ["H", 0.1667, 0.1667, 0.3638], ["H", 0.3333, 0.5, 0.3638], ["H", 0.5, 0.8333, 0.3638], ["H", 0.6667, 0.6667, 0.3638], ["H", 0.6667, 0.1667, 0.3638], ["H", 0.8333, 0.5, 0.3638], ["H", 0.0, 0.8333, 0.3638], ["H", 1.0, 0.3333, 0.3638], ["Ga", 0.9979, 0.4974, 0.9997], ["Ga", 0.1654, 0.8293, 0.0008], ["Ga", 0.0, 0.9966, 0.0002], ["Ga", 0.1628, 0.33, 0.0014], ["Ga", 0.3333, 0.6655, 0.9979], ["Ga", 0.3324, 0.1648, 0.0018], ["Ga", 0.4949, 0.4974, 0.9993], ["Ga", 0.6695, 0.8345, 0.9983], ["Ga", 0.4996, 0.9986, 0.999], ["Ga", 0.663, 0.3296, 0.9995], ["Ga", 0.8314, 0.6645, 0.0007], ["Ga", 0.8298, 0.1646, 0.0007], ["N", 0.1668, 0.6625, 0.0141], ["N", 0.333, 0.9978, 0.0144], ["N", 0.1653, 0.1633, 0.0151], ["N", 0.3297, 0.4999, 0.0144], ["N", 0.5006, 0.8323, 0.0131], ["N", 0.4994, 0.334, 0.0146], ["N", 0.6621, 0.6649, 0.0139], ["N", 0.8339, 0.9995, 0.0144], ["N", 0.6624, 0.1636, 0.015], ["N", 0.83, 0.4968, 0.0142], ["N", 0.0008, 0.8303, 0.0151], ["N", 0.9969, 0.3304, 0.0148], ["Ga", 0.167, 0.6657, 0.0586], ["Ga", 0.3337, 0.9997, 0.0589], ["Ga", 0.1662, 0.166, 0.0592], ["Ga", 0.3332, 0.5007, 0.0587], ["Ga", 0.5003, 0.8332, 0.0581], ["Ga", 0.5007, 0.3343, 0.0589], ["Ga", 0.6657, 0.6666, 0.0584], ["Ga", 0.8332, 0.9998, 0.0587], ["Ga", 0.6657, 0.1662, 0.059], ["Ga", 0.8328, 0.4994, 0.0586], ["Ga", 0.0003, 0.833, 0.0591], ["Ga", 0.9995, 0.333, 0.059], ["N", 0.0, 0.5, 0.0736], ["N", 0.1667, 0.8333, 0.0736], ["N", 0.0, 0.0, 0.0736], ["N", 0.1667, 0.3333, 0.0736], ["N", 0.3333, 0.6667, 0.0736], ["N", 0.3333, 0.1667, 0.0736], ["N", 0.5, 0.5, 0.0736], ["N", 0.6667, 0.8333, 0.0736], ["N", 0.5, 0.0, 0.0736], ["N", 0.6667, 0.3333, 0.0736], ["N", 0.8333, 0.6667, 0.0736], ["N", 0.8333, 0.1667, 0.0736], ["Ga", 0.0, 0.5, 0.118], ["Ga", 0.1667, 0.8333, 0.118], ["Ga", 0.0, 0.0, 0.118], ["Ga", 0.1667, 0.3333, 0.118], ["Ga", 0.3333, 0.6667, 0.118], ["Ga", 0.3333, 0.1667, 0.118], ["Ga", 0.5, 0.5, 0.118], ["Ga", 0.6667, 0.8333, 0.118], ["Ga", 0.5, 0.0, 0.118], ["Ga", 0.6667, 0.3333, 0.118], ["Ga", 0.8333, 0.6667, 0.118], ["Ga", 0.8333, 0.1667, 0.118], ["N", 0.1667, 0.6667, 0.1326], ["N", 0.3333, 1.0, 0.1326], ["N", 0.1667, 0.1667, 0.1326], ["N", 0.3333, 0.5, 0.1326], ["N", 0.5, 0.8333, 0.1326], ["N", 0.5, 0.3333, 0.1326], ["N", 0.6667, 0.6667, 0.1326], ["N", 0.8333, 1.0, 0.1326], ["N", 0.6667, 0.1667, 0.1326], ["N", 0.8333, 0.5, 0.1326], ["N", 0.0, 0.8333, 0.1326], ["N", 1.0, 0.3333, 0.1326], ["Ga", 0.1667, 0.6667, 0.177], ["Ga", 0.3333, 1.0, 0.177], ["Ga", 0.1667, 0.1667, 0.177], ["Ga", 0.3333, 0.5, 0.177], ["Ga", 0.5, 0.8333, 0.177], ["Ga", 0.5, 0.3333, 0.177], ["Ga", 0.6667, 0.6667, 0.177], ["Ga", 0.8333, 1.0, 0.177], ["Ga", 0.6667, 0.1667, 0.177], ["Ga", 0.8333, 0.5, 0.177], ["Ga", 0.0, 0.8333, 0.177], ["Ga", 1.0, 0.3333, 0.177], ["N", 0.0, 0.5, 0.1916], ["N", 0.1667, 0.8333, 0.1916], ["N", 0.0, 0.0, 0.1916], ["N", 0.1667, 0.3333, 0.1916], ["N", 0.3333, 0.6667, 0.1916], ["N", 0.3333, 0.1667, 0.1916], ["N", 0.5, 0.5, 0.1916], ["N", 0.6667, 0.8333, 0.1916], ["N", 0.5, 0.0, 0.1916], ["N", 0.6667, 0.3333, 0.1916], ["N", 0.8333, 0.6667, 0.1916], ["N", 0.8333, 0.1667, 0.1916], ["Ga", 0.0, 0.5, 0.2361], ["Ga", 0.1667, 0.8333, 0.2361], ["Ga", 0.0, 0.0, 0.2361], ["Ga", 0.1667, 0.3333, 0.2361], ["Ga", 0.3333, 0.6667, 0.2361], ["Ga", 0.3333, 0.1667, 0.2361], ["Ga", 0.5, 0.5, 0.2361], ["Ga", 0.6667, 0.8333, 0.2361], ["Ga", 0.5, 0.0, 0.2361], ["Ga", 0.6667, 0.3333, 0.2361], ["Ga", 0.8333, 0.6667, 0.2361], ["Ga", 0.8333, 0.1667, 0.2361], ["N", 0.1667, 0.6667, 0.2506], ["N", 0.3333, 1.0, 0.2506], ["N", 0.1667, 0.1667, 0.2506], ["N", 0.3333, 0.5, 0.2506], ["N", 0.5, 0.8333, 0.2506], ["N", 0.5, 0.3333, 0.2506], ["N", 0.6667, 0.6667, 0.2506], ["N", 0.8333, 1.0, 0.2506], ["N", 0.6667, 0.1667, 0.2506], ["N", 0.8333, 0.5, 0.2506], ["N", 0.0, 0.8333, 0.2506], ["N", 1.0, 0.3333, 0.2506], ["H", 0.3333, 1.0, 0.2738], ["H", 0.1667, 0.1667, 0.2738], ["H", 0.3333, 0.5, 0.2738], ["H", 0.5, 0.8333, 0.2738], ["H", 0.6667, 0.6667, 0.2738], ["H", 0.6667, 0.1667, 0.2738], ["H", 0.8333, 0.5, 0.2738], ["H", 0.0, 0.8333, 0.2738], ["H", 1.0, 0.3333, 0.2738], ["O", 0.3267, 0.992, 0.9128], ["Zr", 0.2742, 0.6797, 0.8555], ["Ti", 0.1641, 0.6883, 0.7001], ["O", 0.721, 0.5753, 0.7418], ["Zr", 0.9076, 0.1174, 0.7702], ["O", 0.2795, 0.5436, 0.8039], ["O", 0.3473, 0.1797, 0.9594], ["O", 0.371, 0.1833, 0.7415], ["O", 0.8657, 0.8674, 0.7305], ["O", 0.4505, 0.7068, 0.7253], ["O", 0.162, 0.1698, 0.9052], ["O", 0.6633, 0.6645, 0.912], ["O", 0.7381, 0.2987, 0.8451], ["O", 0.4874, 0.9923, 0.9557], ["O", 0.6295, 0.3307, 0.7267], ["O", 0.9686, 0.8014, 0.7896], ["Zr", 0.9858, 0.6293, 0.8098], ["O", 0.0002, 0.1915, 0.729], ["Ti", 0.3207, 0.8317, 0.9348], ["O", 0.8619, 0.4353, 0.7913], ["Zr", 0.9904, 0.137, 0.8809], ["O", 0.1641, 0.5215, 0.7282], ["O", 0.2044, 0.05, 0.8558], ["Zr", 0.7134, 0.0253, 0.9245], ["Ti", 0.8334, 0.998, 0.7001], ["O", 0.4802, 0.5374, 0.6765], ["O", 0.5591, 0.572, 0.7852], ["Ti", 0.2892, 0.2964, 0.9386], ["Ti", 0.0469, 0.9461, 0.8223], ["O", 0.1645, 0.3111, 0.9599], ["O", 0.637, 0.4779, 0.8626], ["Ti", 0.714, 0.2824, 0.8045], ["O", 0.8404, 0.965, 0.9058], ["O", 0.8571, 0.3322, 0.7231], ["Zr", 0.771, 0.7279, 0.7743], ["O", 0.7144, 0.0202, 0.7299], ["Ti", 0.2135, 0.3579, 0.811], ["O", 0.9889, 0.9708, 0.9589], ["Zr", 0.8347, 0.3456, 0.9322], ["O", 0.3791, 0.4441, 0.7327], ["Ti", 0.5137, 0.8931, 0.7318], ["O", 0.9419, 0.786, 0.9018], ["O", 0.1919, 0.8151, 0.9595], ["O", 0.3564, 0.6875, 0.9544], ["Ti", 0.0243, 0.3464, 0.7081], ["O", 0.8019, 0.1607, 0.9593], ["Zr", 0.6126, 0.9495, 0.8081], ["O", 0.0796, 0.5753, 0.8421], ["Ti", 0.7616, 0.6508, 0.8815], ["O", 0.1739, 0.3737, 0.6807], ["O", 0.0054, 0.6802, 0.7242], ["Zr", 0.2854, 0.646, 0.7663], ["O", 0.311, 0.8357, 0.7232], ["O", 0.2436, 0.0152, 0.7996], ["O", 0.3499, 0.4237, 0.906], ["O", 0.9514, 0.0043, 0.8435], ["Ti", 0.59, 0.8099, 0.8673], ["O", 0.1529, 0.6909, 0.7823], ["O", 0.4703, 0.2764, 0.9065], ["O", 0.6894, 0.9845, 0.8528], ["Zr", 0.3289, 0.2801, 0.871], ["Ti", 0.2157, 0.1037, 0.7675], ["O", 0.8448, 0.6659, 0.6807], ["Ti", 0.3694, 0.0485, 0.8316], ["O", 0.5454, 0.0437, 0.6802], ["O", 0.2945, 0.6617, 0.6771], ["O", 0.0411, 0.0523, 0.7838], ["O", 0.5415, 0.8514, 0.9075], ["Ti", 0.9888, 0.8372, 0.7082], ["O", 0.4697, 0.8449, 0.7723], ["Zr", 0.5131, 0.396, 0.7521], ["O", 0.1501, 0.8261, 0.6783], ["Ti", 0.5834, 0.4836, 0.8186], ["O", 0.022, 0.7873, 0.8451], ["O", 0.4006, 0.6364, 0.8809], ["O", 0.649, 0.2989, 0.9576], ["O", 0.7908, 0.4532, 0.9004], ["O", 0.9811, 0.9718, 0.6798], ["Ti", 0.4804, 0.1557, 0.9329], ["O", 0.7032, 0.7377, 0.8556], ["O", 0.2925, 0.2842, 0.7832], ["O", 0.0057, 0.5111, 0.6808], ["Ti", 0.666, 0.1926, 0.7079], ["O", 0.8262, 0.6836, 0.9599], ["Ti", 0.6458, 0.3164, 0.8775], ["O", 0.4653, 0.2137, 0.8527], ["O", 0.7604, 0.1488, 0.7907], ["O", 0.4715, 0.7792, 0.8333], ["O", 0.0467, 0.2886, 0.7923], ["O", 0.3398, 0.1286, 0.6808], ["Zr", 0.4661, 0.6237, 0.9251], ["O", 0.7516, 0.9028, 0.786], ["O", 0.6951, 0.8745, 0.6783], ["O", 0.7128, 0.3374, 0.6766], ["Zr", 0.817, 0.5025, 0.7098], ["O", 0.5231, 0.0739, 0.8115], ["O", 0.8922, 0.2241, 0.9028], ["Zr", 0.1461, 0.8718, 0.8844], ["O", 0.6904, 0.8498, 0.9558], ["O", 0.4519, 0.48, 0.958], ["Ti", 0.3363, 0.0348, 0.7136], ["O", 0.9761, 0.4752, 0.9588], ["O", 0.1485, 0.2809, 0.8513], ["Ti", 0.3545, 0.5343, 0.7016], ["O", 0.773, 0.6021, 0.8126], ["O", 0.1518, 0.9698, 0.7306], ["O", 0.6336, 0.1692, 0.9074], ["O", 0.5755, 0.3412, 0.7944], ["O", 0.3019, 0.8791, 0.8508], ["O", 0.3994, 0.4135, 0.8354], ["Ti", 0.8551, 0.8305, 0.9379], ["O", 0.8676, 0.1696, 0.6794], ["O", 0.514, 0.0717, 0.7335], ["O", 0.2116, 0.7327, 0.8985]]}, "definitions": "The barrier for holes is the channel's valence edge less the insulator's, and that for electrons is the insulator's conduction edge less the channel's. By our own rule, the glass's valence edge passes over one filled level for every 20 anions, which in oxides usually puts it 0.2 to 0.7 eV under the highest, and with nitrogen can put it further. Its conduction edge passes over up to as many empty levels that are spread over fewer than ten atoms.", "run_times": ["r²SCAN and HSE06 on the channel's crystal (4 atoms): 11 s on 16 vCPUs (Intel Xeon).", "melt, quench and vibrations of the glass with PET-MAD, 6 runs (105 atoms): 2,243 to 2,755 s each on 4 vCPUs (AMD EPYC).", "r²SCAN relaxation of the glass in the DFT code, 6 runs (105 atoms): 144 to 437 s each on 16 vCPUs (AMD EPYC, Intel Xeon).", "levels of the glass in the DFT code, once with HSE06 and twice with dielectric-dependent PBE0, 6 runs (105 atoms): 324 to 544 s each on 16 vCPUs (AMD EPYC, Intel Xeon).", "melt and quench of the insulator on the channel with PET-MAD, 10 runs (282 atoms): 797 to 4,370 s each on 16 vCPUs (AMD EPYC, Intel Xeon).", "r²SCAN relaxation of the stack in the DFT code, 10 runs (372 atoms): 378 to 1,005 s each on 16 vCPUs (AMD EPYC, Intel Xeon)."]}